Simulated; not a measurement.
{"material": "HfO2 with Sc on 3.12% of the cation sites and V on 3.12% of the cation sites, stress-free", "wanted": "its permittivity, stiffness and piezoelectric constants", "series": ["HfO2 with 1 Sc on cation sites and 1 X on cation sites, in a cell of 32 formula units, stress-free: the element X changes", "Fluorite oxides with 1 Sc on cation sites and 1 V on cation sites, in a cell of 32 formula units, stress-free: the host changes", "HfO2 with 1 X on cation sites and 1 V on cation sites, in a cell of 32 formula units, stress-free: the element X changes", "HfO2 with n Sc on cation sites and n V on cation sites, in a cell of 32 formula units, stress-free: the number n changes"], "method": "Plane-wave PAW DFT in our DFT code, at 0 K, in a neutral periodic cell of 32 formula units, Hf30ScVO64, with a smooth cutoff centred at 570 eV (510 in HSE06). Structures were searched with the learned potential PET-MAD, and relaxed on the forces of r²SCAN+rVV10. The cations are in one fixed quasi-random arrangement. The search for the tetragonal phase leans against forms in which Hf and Zr lose their eighth bond, so such a form can lie lower. The cell's edges are relaxed and its angles held, but for the monoclinic one. Values in r²SCAN, PBEsol, LDA and HSE06 are each relaxed again in that functional, on its own lattice. Gaps are between the last filled and the first empty level on four k-points that include Γ, after a search for lower electronic states. Optical permittivities and Born charges are by perturbation theory, on k-points that our DFT code refines. The ions' harmonic response, the stiffness and the Berry phases are by finite differences on the k-point (¼, ¼, ¼), and in HSE06 on those four points.", "definitions": "Permittivities are relative and at fixed strain, stiffnesses are at fixed field, and piezoelectric constants are the proper ones. All are those of one domain, with no part from moving walls, hopping defects or a change of phase. Axes 1, 2 and 3 are x, y and z, which lie along or near each cell's a, b and c. In the polar phase a is the long axis, and c points along the polarisation as counted from the fluorite structure. The tetragonal phase has a cell like the fluorite's, and its fourfold axis is that of its largest shift, which is usually a. d33f is along c, with the plane across it clamped. A mean is a third of the trace. The effective polar frequency is that at which one vibration with all the Born charges' strength would give the ions' part of the permittivity. The shifts are means along axis 3, for a field or a strain along it, and linearity is tested only there. Coordinations are Hoppe's effective ones.", "known_errors": ["Mean errors of r²SCAN+rVV10 against measurements at room temperature, with marks that were set beforehand: monoclinic and polar fluorites' static permittivity, 17% on 4 values (mark 25%); bulk yttria-stabilised zirconia's static permittivity, 21% on 4 values (mark 20%) and 44% on 1 change with doping, which misses; doped tetragonal and cubic films' static permittivity, 41% on 6 values (mark 25%), which misses; yttria-stabilised zirconia's optical permittivity, 9% on 1 value (mark 10%).", "For HfO2 and its alloys alone, the sizes were off by these amounts: static permittivity −31 to +145% (8 values).", "For ZrO2 and its alloys alone, the sizes were off by these amounts: static permittivity −11 to +27% (6 values); optical permittivity +9% (1 value).", "Laboratories differ by up to about half on these permittivities. Stiffnesses, piezoelectric constants, strained films and uncompensated vacancies weren't checked against measurements.", "Against denser k-meshes, in one or two doped cells, the semilocal permittivities, stiffnesses and e33 moved by 0.2% at most, and the shears' e by under 2%, but the one k-point splits tetragonal HfO2's two equal principal values by up to 6%.", "In 16 polar cells VASP, along our DFT code's patterns of shifts, differed on average by 2.9% in the ions' part of ε33, 3.7% in e33 and 0.6% in C33.", "In 3 doped hafnias, the standard deviation between two or three quasi-random arrangements was 0 to 2% in the monoclinic phase's mean static permittivity, 1 to 5% in the polar one's, 18 to 39% in the tetragonal one's and 7 to 43% in e33.", "In 5 doped zirconias, the standard deviation between two or three quasi-random arrangements was 0 to 1% in the monoclinic phase's mean static permittivity, 1 to 10% in the polar one's, 2 to 7% in the tetragonal one's and 3 to 32% in e33."], "doubts": ["Some of these results are doubtful; see the notes after them."], "phases": {"polar orthorhombic (Pca2₁)": {"mean_static_permittivity": {"r²SCAN+rVV10": 23.7, "r²SCAN": 24.2, "PBEsol": 25.6, "LDA": 25.1, "HSE06": 23.2}, "static_permittivity_11_22_33": {"r²SCAN+rVV10": [21.7, 24.9, 24.4], "r²SCAN": [21.5, 26.0, 25.2], "PBEsol": [24.1, 26.8, 25.9], "LDA": [23.1, 26.9, 25.5], "HSE06": [20.3, 25.0, 24.5]}, "mean_optical_permittivity": {"r²SCAN+rVV10": 4.86, "r²SCAN": 4.82, "PBEsol": 5.29, "LDA": 5.35, "HSE06": 4.48}, "e33_C_per_m2": {"r²SCAN+rVV10": -1.56, "r²SCAN": -1.48, "PBEsol": -1.48, "LDA": -2.22, "HSE06": -1.49}, "e31_C_per_m2": {"r²SCAN+rVV10": -2.35, "r²SCAN": -2.59, "PBEsol": -2.36, "LDA": -2.83, "HSE06": -2.57}, "e32_C_per_m2": {"r²SCAN+rVV10": -1.78, "r²SCAN": -1.73, "PBEsol": -1.76, "LDA": -2.3, "HSE06": -1.61}, "e15_C_per_m2": {"r²SCAN+rVV10": -0.39, "r²SCAN": -0.52, "PBEsol": -0.35, "LDA": -0.47, "HSE06": -0.57}, "e24_C_per_m2": {"r²SCAN+rVV10": 0.6, "r²SCAN": 0.59, "PBEsol": 0.64, "LDA": 0.46, "HSE06": 0.5}, "d33_pm_per_V": {"r²SCAN+rVV10": -1.9, "r²SCAN": -1.6, "PBEsol": -1.7, "LDA": -4.2, "HSE06": -1.8}, "d31_pm_per_V": {"r²SCAN+rVV10": -5.5, "r²SCAN": -7.2, "PBEsol": -5.9, "LDA": -8.4, "HSE06": -7.6}, "d32_pm_per_V": {"r²SCAN+rVV10": -2.1, "r²SCAN": -1.7, "PBEsol": -2.2, "LDA": -3.4, "HSE06": -1.3}, "d15_pm_per_V": {"r²SCAN+rVV10": -4.4, "r²SCAN": -6.7, "PBEsol": -4.2, "LDA": -7.4, "HSE06": -8.1}, "d24_pm_per_V": {"r²SCAN+rVV10": 6.6, "r²SCAN": 6.6, "PBEsol": 7.8, "LDA": 3.7, "HSE06": 5.5}, "d33f_pm_per_V": {"r²SCAN+rVV10": -3.98, "r²SCAN": -3.76, "PBEsol": -3.93, "LDA": -6.77, "HSE06": -3.8}, "C11_C22_C33_GPa": {"r²SCAN+rVV10": [349, 396, 394], "r²SCAN": [320, 395, 394], "PBEsol": [333, 377, 376], "LDA": [333, 376, 368], "HSE06": [308, 401, 396]}, "C23_C13_C12_GPa": {"r²SCAN+rVV10": [126, 100, 129], "r²SCAN": [126, 90, 120], "PBEsol": [122, 100, 125], "LDA": [108, 83, 113], "HSE06": [126, 84, 117]}, "C44_C55_C66_GPa": {"r²SCAN+rVV10": [91, 87, 128], "r²SCAN": [89, 78, 121], "PBEsol": [84, 81, 120], "LDA": [87, 81, 132], "HSE06": [90, 73, 118]}, "Hill_bulk_and_shear_moduli_GPa": {"r²SCAN+rVV10": [205, 112], "r²SCAN": [196, 107], "PBEsol": [197, 104], "LDA": [181, 107], "HSE06": [193, 105]}, "gap_eV": {"r²SCAN+rVV10": 1.87, "r²SCAN": 1.96, "PBEsol": 1.61, "LDA": 1.55, "HSE06": 3.36}, "lattice_constants_A": {"r²SCAN+rVV10": [5.241, 5.008, 5.039], "r²SCAN": [5.262, 5.021, 5.055], "PBEsol": [5.237, 5.008, 5.038], "LDA": [5.184, 4.965, 4.992], "HSE06": [5.265, 5.024, 5.058]}, "what_explains_them_in_r²SCAN+rVV10": {"volume_per_cation_site_A3": 33.07, "density_g_per_cm3": 10.161, "by_element": {"Sc": {"coordination": 6.6, "bond_A": 2.154, "bader_charge_e": 2.13, "mean_born_charge_e": 4.06, "shift_against_O_pm_per_MV_per_cm": 0.88, "shift_against_O_pm_per_percent_of_strain": -1.21}, "Hf": {"coordination": 6.7, "bond_A": 2.126, "bader_charge_e": 2.73, "mean_born_charge_e": 5.23, "shift_against_O_pm_per_MV_per_cm": 0.77, "shift_against_O_pm_per_percent_of_strain": -1.08}, "V": {"coordination": 4.9, "bond_A": 1.856, "bader_charge_e": 2.36, "mean_born_charge_e": 5.69, "shift_against_O_pm_per_MV_per_cm": 0.91, "shift_against_O_pm_per_percent_of_strain": -1.62}, "O": {"coordination": 3.3, "bond_A": 2.113, "bader_charge_e": -1.35, "mean_born_charge_e": -2.6}}, "largest_shear_stress_that_the_held_shape_leaves_GPa": 0.7, "anions'_mean_polar_shift_A": 0.27, "effective_polar_frequency_per_cm": 294, "ions'_part_of_the_permittivity_33": {"linear": 19.6, "between fields of ±1 MV/cm": 19.6}, "with_the_ions_clamped": {"e33_C_per_m2": 0.62, "C33_GPa": 454}, "ions'_part_of_e33_C_per_m2": {"linear": -2.18, "between strains of ±0.5%": -2.19}}}, "tetragonal (P4₂/nmc)": {"mean_static_permittivity": {"r²SCAN+rVV10": 66.9, "r²SCAN": 30.4, "PBEsol": 67.9, "LDA": 47.7, "HSE06": 28.2}, "static_permittivity's_principal_values": {"r²SCAN+rVV10": [19.0, 77.5, 104.4], "r²SCAN": [18.6, 34.1, 38.6], "PBEsol": [20.6, 71.9, 111.3], "LDA": [20.5, 60.1, 62.6], "HSE06": [18.5, 31.2, 34.7]}, "mean_optical_permittivity": {"r²SCAN+rVV10": 4.82, "r²SCAN": 4.75, "PBEsol": 5.24, "LDA": 5.3, "HSE06": 4.44}, "gap_eV": {"r²SCAN+rVV10": 2.79, "r²SCAN": 2.58, "PBEsol": 2.49, "LDA": 2.53, "HSE06": 3.97}, "lattice_constants_A": {"r²SCAN+rVV10": [5.179, 5.049, 5.047], "r²SCAN": [5.215, 5.082, 5.06], "PBEsol": [5.171, 5.048, 5.046], "LDA": [5.095, 5.004, 5.002], "HSE06": [5.209, 5.085, 5.061]}, "share_of_Hf_and_Zr_with_eight_bonds_of_those_that_vacancies_allow": {"r²SCAN+rVV10": 0.9, "r²SCAN": 0.37, "PBEsol": 0.83, "LDA": 1.0, "HSE06": 0.37}, "no_value": {"r²SCAN+rVV10": "It's unstable against some strain, so nothing that rests on its stiffness is given."}, "what_explains_them_in_r²SCAN+rVV10": {"volume_per_cation_site_A3": 32.99, "density_g_per_cm3": 10.183, "by_element": {"Sc": {"coordination": 6.4, "bond_A": 2.16, "bader_charge_e": 2.14, "mean_born_charge_e": 4.03, "shift_against_O_pm_per_MV_per_cm": 8.67}, "Hf": {"coordination": 6.5, "bond_A": 2.131, "bader_charge_e": 2.74, "mean_born_charge_e": 5.29, "shift_against_O_pm_per_MV_per_cm": 4.46}, "V": {"coordination": 4.0, "bond_A": 1.74, "bader_charge_e": 2.32, "mean_born_charge_e": 4.82, "shift_against_O_pm_per_MV_per_cm": 0.71}, "O": {"coordination": 3.2, "bond_A": 2.107, "bader_charge_e": -1.35, "mean_born_charge_e": -2.62}}, "largest_shear_stress_that_the_held_shape_leaves_GPa": 0.4, "anions'_mean_tetragonal_shift_along_a_b_c_A": [0.28, 0.04, 0.04], "effective_polar_frequency_per_cm": 161, "ions'_part_of_the_permittivity_33": {"linear": 83.3, "between fields of ±1 MV/cm": 106.3}}}, "monoclinic (P2₁/c)": {"mean_static_permittivity": {"r²SCAN+rVV10": 18.9, "r²SCAN": 19.2, "PBEsol": 19.8, "LDA": 18.7, "HSE06": 18.4}, "static_permittivity's_principal_values": {"r²SCAN+rVV10": [14.8, 20.1, 21.9], "r²SCAN": [15.2, 20.2, 22.3], "PBEsol": [15.6, 20.7, 22.9], "LDA": [14.8, 19.6, 21.7], "HSE06": [14.8, 19.0, 21.4]}, "mean_optical_permittivity": {"r²SCAN+rVV10": 4.74, "r²SCAN": 4.68, "PBEsol": 5.14, "LDA": 5.18, "HSE06": 4.34}, "Hill_bulk_and_shear_moduli_GPa": {"r²SCAN+rVV10": [175, 96]}, "gap_eV": {"r²SCAN+rVV10": 1.8, "r²SCAN": 1.9, "PBEsol": 1.55, "LDA": 1.54, "HSE06": 3.27}, "lattice_constants_A": {"r²SCAN+rVV10": [5.257, 5.079, 5.17], "r²SCAN": [5.307, 5.107, 5.159], "PBEsol": [5.265, 5.085, 5.164], "LDA": [5.206, 5.036, 5.129], "HSE06": [5.317, 5.119, 5.151]}, "what_explains_them_in_r²SCAN+rVV10": {"angles_deg": [90.0, 90.0, 99.3], "volume_per_cation_site_A3": 34.06, "density_g_per_cm3": 9.866, "by_element": {"Sc": {"coordination": 6.5, "bond_A": 2.144, "bader_charge_e": 2.13, "mean_born_charge_e": 3.99, "shift_against_O_pm_per_MV_per_cm": 0.55}, "Hf": {"coordination": 6.7, "bond_A": 2.123, "bader_charge_e": 2.72, "mean_born_charge_e": 5.17, "shift_against_O_pm_per_MV_per_cm": 0.53}, "V": {"coordination": 4.5, "bond_A": 1.863, "bader_charge_e": 2.34, "mean_born_charge_e": 5.37, "shift_against_O_pm_per_MV_per_cm": 1.25}, "O": {"coordination": 3.4, "bond_A": 2.113, "bader_charge_e": -1.35, "mean_born_charge_e": -2.57}}, "largest_shear_stress_that_the_held_shape_leaves_GPa": 0.5, "effective_polar_frequency_per_cm": 334, "ions'_part_of_the_permittivity_33": {"linear": 15.3, "between fields of ±1 MV/cm": 15.3}}}}, "changes": {"from": "HfO2, stress-free", "the polar phase's mean static permittivity": {"r²SCAN+rVV10": 2.8, "r²SCAN": 2.6, "PBEsol": 3.3, "LDA": 4.0, "HSE06": 2.4, "methods_agree_on_the_sign": "yes"}, "the polar phase's e33, in C/m²": {"r²SCAN+rVV10": -0.16, "r²SCAN": -0.21, "PBEsol": -0.14, "LDA": -0.75, "HSE06": -0.19, "methods_agree_on_the_sign": "yes"}, "the polar phase's d33 with its plane clamped, in pm/V": {"r²SCAN+rVV10": -0.56, "r²SCAN": -0.66, "PBEsol": -0.51, "LDA": -3.13, "HSE06": -0.69, "methods_agree_on_the_sign": "yes"}, "the tetragonal phase's mean static permittivity": {"r²SCAN+rVV10": -12.7, "r²SCAN": -91.7, "PBEsol": -17.5, "LDA": -8.5, "HSE06": -53.1, "methods_agree_on_the_sign": "yes"}, "the monoclinic phase's mean static permittivity": {"r²SCAN+rVV10": 1.6, "r²SCAN": 1.6, "PBEsol": 1.6, "LDA": 1.2, "HSE06": 1.4, "methods_agree_on_the_sign": "yes"}}, "r²SCAN+rVV10_structure_of_the_polar_phase": {"cell_A": [[10.482, 0.0, 0.0], [0.0, 10.015, 0.0], [0.0, 0.0, 10.079]], "fractional_positions": {"Sc": "0.9821 0.9920 0.9999", "Hf": "0.9830 0.9908 0.4998; 0.0179 0.7615 0.7511; 0.0149 0.7602 0.2485; 0.9803 0.4908 0.9959; 0.9900 0.4894 0.4970; 0.0142 0.2548 0.7466; 0.0162 0.2560 0.2459; 0.7679 0.9883 0.7529; 0.7668 0.9959 0.2480; 0.7376 0.7602 0.0082; 0.7328 0.7630 0.4986; 0.7670 0.4906 0.2507; 0.7290 0.2584 0.9991; 0.7375 0.2614 0.5060; 0.4851 0.9892 0.0004; 0.4847 0.9946 0.5011; 0.5100 0.7564 0.7463; 0.5159 0.7577 0.2505; 0.4810 0.4887 0.0036; 0.4838 0.4935 0.5015; 0.5143 0.2570 0.7543; 0.5177 0.2587 0.2550; 0.2644 0.9897 0.7535; 0.2657 0.9900 0.2489; 0.2314 0.7589 0.0013; 0.2325 0.7585 0.4986; 0.2645 0.4899 0.7504; 0.2652 0.4896 0.2494; 0.2298 0.2551 0.0007; 0.2362 0.2564 0.4991", "V": "0.7805 0.5028 0.7374", "O": "0.8645 0.8453 0.8725; 0.8829 0.8526 0.6237; 0.8658 0.8570 0.3751; 0.8791 0.8515 0.1268; 0.9329 0.5842 0.8075; 0.8159 0.5870 0.5798; 0.9323 0.5915 0.3235; 0.8158 0.5882 0.0703; 0.8472 0.3691 0.8617; 0.8904 0.3573 0.6203; 0.8672 0.3549 0.3726; 0.8829 0.3533 0.1183; 0.9300 0.0910 0.8189; 0.8173 0.0898 0.5730; 0.9341 0.0898 0.3212; 0.8141 0.0902 0.0717; 0.6169 0.8762 0.8749; 0.6333 0.8956 0.6259; 0.6162 0.8938 0.3765; 0.6329 0.8939 0.1265; 0.6911 0.6253 0.8086; 0.5675 0.6620 0.5679; 0.6843 0.6594 0.3212; 0.5685 0.6579 0.0693; 0.5976 0.3758 0.8906; 0.6503 0.3995 0.6448; 0.6189 0.3962 0.3854; 0.6325 0.3935 0.1330; 0.6785 0.1498 0.8254; 0.5680 0.1654 0.5706; 0.6839 0.1612 0.3255; 0.5661 0.1558 0.0778; 0.3656 0.8517 0.8750; 0.3835 0.8552 0.6256; 0.3665 0.8548 0.3756; 0.3852 0.8540 0.1251; 0.4358 0.5880 0.8203; 0.3173 0.5921 0.5718; 0.4336 0.5885 0.3207; 0.3142 0.5897 0.0716; 0.3566 0.3559 0.8753; 0.3890 0.3575 0.6261; 0.3676 0.3558 0.3769; 0.3818 0.3515 0.1272; 0.4334 0.0864 0.8217; 0.3177 0.0896 0.5722; 0.4332 0.0896 0.3223; 0.3168 0.0859 0.0676; 0.1176 0.8940 0.8754; 0.1329 0.8941 0.6255; 0.1159 0.8947 0.3759; 0.1354 0.8893 0.1284; 0.1807 0.6565 0.8216; 0.0657 0.6597 0.5697; 0.1822 0.6583 0.3204; 0.0619 0.6589 0.0668; 0.1075 0.3900 0.8729; 0.1384 0.3933 0.6227; 0.1175 0.3928 0.3730; 0.1316 0.3967 0.1229; 0.1827 0.1594 0.8177; 0.0676 0.1595 0.5680; 0.1849 0.1600 0.3188; 0.0673 0.1586 0.0717"}}, "notes_on_the_results": {"doubts": ["In r²SCAN and HSE06 the tetragonal cell has distorted with the cell's own period, and only 37% of the Hf and Zr that could have eight bonds keep them. That can halve its permittivity. The other methods are in a less distorted form.", "In r²SCAN+rVV10 the tetragonal cell would deform if it were wholly free, so its permittivity is only that of a held cell. The other methods weren't tested for that.", "The tetragonal phase's ions don't respond linearly to fields of ±1 MV/cm in r²SCAN+rVV10, so its linear values may hold only for much smaller ones.", "The methods disagree widely on the tetragonal phase's mean static permittivity: from 28.2 to 67.9."]}, "run_times": ["one phase's search with PET-MAD, and its r²SCAN+rVV10 relaxations in our DFT code, 6 runs (96 atoms): 256 to 468 s each on 8 vCPUs (AMD EPYC, Intel Xeon).", "r²SCAN+rVV10 relaxations and responses to fields and strains, for 3 phases, in our DFT code (96 atoms): 263 s on one H100.", "the phases relaxed again in r²SCAN, in our DFT code, with steps from PET-MAD (96 atoms): 280 s on 8 vCPUs (AMD EPYC).", "r²SCAN relaxations and responses to fields and strains, for 3 phases, in our DFT code (96 atoms): 2,982 s on 16 vCPUs (AMD EPYC).", "the phases relaxed again in PBEsol, in our DFT code, with steps from PET-MAD (96 atoms): 268 s on 8 vCPUs (Intel Xeon).", "PBEsol relaxations and responses to fields and strains, for 3 phases, in our DFT code (96 atoms): 9,490 s on 16 vCPUs (Intel Xeon).", "the phases relaxed again in LDA, in our DFT code, with steps from PET-MAD (96 atoms): 410 s on 8 vCPUs (Intel Xeon).", "LDA relaxations and responses to fields and strains, for 3 phases, in our DFT code (96 atoms): 6,111 s on 16 vCPUs (Intel Xeon).", "HSE06 relaxations and responses to fields and strains, for 3 phases, in our DFT code (96 atoms): 569 s on one H100."]}